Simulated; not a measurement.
{"formula": "Zr3TiZn2", "space_group": "Cmmm", "property": "plasma frequency and Fermi velocity", "method": {"name": "r²SCAN", "program": "The DFT code and BoltzTraP2 26.3.1", "known_error": "In our tests on 28 metals, its plasma frequencies missed the measured ones by 13% in the median and were mostly too high, most of all in the magnets Fe and FeSn, at 1.7 and 2.6 times the measured."}, "notes": ["BoltzTraP2 interpolated the bands from 1173 irreducible k-points. The sums over the Fermi surface are at 300 K, without spin–orbit coupling. The plasma frequency is Drude's, unscreened. All electrons are taken to have one mean free path λ, which isn't calculated. Correlations that make electrons heavier are left out.", "These are the figures of the magnetic order that is given, and can change much with that order.", "The remaining notes are on the crystal's structure and ground state.", "r²SCAN can give a metal moments that are too large, or that the real one lacks, and can choose the wrong order."], "values": {"plasma_frequency_eV": 2.71, "rms_fermi_velocity_1e5_m_per_s": 2.59, "resistivity_times_mean_free_path_1e-16_ohm_m2": 18.5, "lowest_plasma_frequency_eV": 2.42, "highest_plasma_frequency_eV": 3.18, "resistivity_times_mean_free_path_along_best_axis_1e-16_ohm_m2": 14.6, "resistivity_times_mean_free_path_along_worst_axis_1e-16_ohm_m2": 21.6}, "structure": {"cell": {"a": 4.721, "b": 14.506, "c": 3.366}, "sites": [["Zr", "2a", 0, 0, 0], ["Zr", "4i", 0, 0.3278, 0], ["Ti", "2c", 0.5, 0, 0.5], ["Zn", "4j", 0, 0.1586, 0.5]], "relaxed_in": "r²SCAN", "starting_structure": "a calculated one from the Alexandria database"}, "ground_state": {"method": "r²SCAN", "program": "dft", "energy_above_hull_meV_per_atom": 26, "magnetic_order": "antiferromagnetic"}, "notes_on_the_results": {"notes": ["The plasma frequency is 3.18 eV along c, 2.46 along b and 2.42 along a, with a root mean square of 2.71. On their own k-mesh, these sums have 0.80 states per eV and atom at the Fermi level.", "The resistivity times λ is 14.6 × 10⁻¹⁶ Ω m² along c, 21.0 along a and 21.6 along b, with a harmonic mean of 18.5."]}, "run_times": {"this_property": ["r²SCAN single point with band energies, 8 runs (12 atoms, 384 k-points, spin-polarised): from 21 s (bands at 65 k-points) to 71 s (bands at 587 k-points) on 16 vCPUs, summing to 6.9 min.", "BoltzTraP2, band interpolation and Boltzmann transport, 4 runs (12 atoms, 16 bands): from 4 s (159 irreducible k-points) to 12 s (1,173 irreducible k-points) on 4 vCPUs (AMD EPYC), summing to 27 s.", "Together these used 1.9 vCPU-hours."]}}